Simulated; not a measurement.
{"material": "amorphous Al₆₉La₃₁ oxide", "nominal_atomic_percent": {"Al": 27.6, "La": 12.4, "O": 60.0}, "how_its_cells_were_made": "The learned potential PET-MAD-S 1.6 cooled 6 melts of about 100 atoms (starting temperature 3400 to 3900 K) at 74 to 85 K/ps, with its pressure corrected to DFT's, to 45% of their starting temperature, and then to 300 K in a few ps. VASP, in r²SCAN+rVV10 without spin, then relaxed each glass's atoms and volume at 0 K. Springs kept the hot anions from pairing. So fast a quench leaves more disorder than a real glass has, and the composition may really crystallise or unmix.", "cell": "Number 3 of 6. One cell's values scatter about the glass's.", "atoms_in_the_cell": {"Al": 28, "La": 12, "O": 60}, "structure": {"method": "A learned potential's quench, last relaxed in r²SCAN+rVV10 by our DFT code.", "cubic_cell_side_angstrom": 11.08, "positions_angstrom": {"Al": [[8.19, 8.4, 0.25], [10.3, 8.18, 8.84], [5.27, 2.8, 4.05], [4.27, 8.82, 6.12], [4.72, 10.84, 3.38], [7.19, 8.56, 5.86], [7.87, 10.06, 8.41], [4.23, 9.08, 0.98], [1.6, 5.62, 1.15], [2.52, 3.51, 6.92], [1.28, 7.21, 3.18], [0.17, 2.75, 0.24], [6.67, 8.98, 2.71], [9.6, 9.31, 6.03], [6.48, 5.55, 0.58], [3.27, 6.09, 6.98], [7.62, 4.28, 3.09], [10.38, 3.24, 2.89], [1.92, 1.71, 9.25], [0.35, 8.49, 0.31], [1.8, 10.08, 2.55], [0.7, 4.82, 4.96], [6.17, 10.87, 10.38], [6.16, 2.5, 1.14], [10.54, 0.12, 8.01], [9.72, 2.42, 5.86], [3.49, 6.67, 10.26], [5.76, 3.99, 6.97]], "La": [[6.51, 6.91, 8.76], [2.56, 2.49, 2.45], [8.97, 5.33, 6.9], [2.75, 9.77, 9.27], [4.1, 3.5, 9.97], [9.76, 0.07, 2.78], [9.76, 5.44, 10.48], [7.97, 2.47, 9.24], [1.51, 11.05, 5.61], [8.97, 6.84, 3.51], [4.69, 6.31, 3.61], [4.88, 0.93, 7.05]], "O": [[3.73, 7.2, 5.7], [5.74, 2.78, 5.71], [6.72, 1.21, 0.12], [0.86, 3.67, 3.64], [8.01, 10.04, 6.47], [4.04, 4.49, 7.26], [0.83, 8.59, 9.7], [6.65, 2.81, 2.87], [1.38, 0.49, 3.37], [7.32, 9.55, 10.4], [1.0, 0.35, 8.75], [8.46, 8.35, 8.45], [3.52, 6.98, 8.51], [10.29, 9.89, 4.56], [3.18, 9.86, 7.05], [7.65, 6.74, 0.06], [6.47, 5.57, 6.93], [0.52, 7.08, 1.44], [0.55, 9.88, 1.34], [3.52, 10.25, 2.13], [6.78, 3.87, 0.2], [4.42, 2.69, 1.01], [6.61, 5.57, 2.34], [1.8, 8.75, 3.67], [0.52, 4.28, 1.07], [4.3, 1.41, 3.67], [9.56, 2.13, 4.09], [9.2, 4.46, 2.35], [5.37, 8.13, 1.88], [10.08, 3.13, 10.12], [3.07, 8.08, 0.14], [6.33, 10.65, 2.77], [9.09, 0.18, 8.9], [10.44, 6.46, 8.53], [4.52, 10.04, 4.9], [8.08, 5.0, 9.04], [5.82, 8.51, 6.94], [1.96, 5.07, 6.17], [0.17, 6.36, 4.25], [4.21, 4.12, 3.69], [8.82, 7.72, 5.75], [6.75, 8.1, 4.22], [5.11, 5.98, 10.59], [2.51, 6.07, 2.61], [6.4, 0.01, 8.62], [2.52, 5.36, 10.79], [4.67, 10.08, 10.72], [1.74, 2.05, 10.97], [10.63, 1.03, 6.51], [10.68, 9.46, 7.43], [7.95, 5.13, 4.58], [8.29, 8.78, 1.99], [9.81, 8.19, 10.75], [3.58, 1.13, 9.04], [1.97, 3.3, 8.55], [10.61, 3.97, 5.92], [5.76, 2.92, 8.38], [8.46, 2.9, 6.98], [2.71, 1.94, 6.19], [10.59, 1.95, 1.67]]}}, "density": {"method": "The volume that VASP's r²SCAN+rVV10 gave after the learned potential's quench.", "known_error": "It was 4% from the measured density (root mean square) in 45 oxide glasses and dense films.", "g_per_cm3": 4.13}, "thermal_conductivity": {"method": "Calculated by the harmonic theory of Allen and Feldman, in r²SCAN+rVV10 without spin, by our plane-wave PAW DFT code. That relaxed the cell's atoms again at its volume, to 0.003 eV/Å, and found its force constants by perturbation theory, at 500 eV and Γ. They were interpolated to 4×4×4 wavevectors, with the long-ranged forces of the Born charges. A mode's diffusivity sums its couplings to the others by the heat flux, and we gave that sum's delta function a Gaussian's standard deviation of 1.2 meV, which is four spacings of the lower half of the modes. The modes have Bose–Einstein statistics, and the structure is frozen at every temperature. Anharmonicity, the long free paths of sound waves, any electrons' heat and a film's interfaces are left out.", "known_error": "It usually reads low, and it failed its check on films. For about 55 bulk oxide glasses at room temperature, it gave a median 0.8 of the measured value, and 0.65 to 1.1 for eight in ten. About a quarter of those were measured as diffusivities, which we multiplied by our own heat capacities. For 19 oxide and nitride films the median was 0.8 too, but that range was 0.5 to 1.6, and it predicted the changes between one laboratory's films no better than assuming none. In–Zn and In–Ga–Zn oxides read 0.45 to 0.75, and no oxide of Hf or Zr could be checked. Other temperatures are nearly unchecked, and the cold values can be much lower still, as Si₃N₄'s was at 100 K.", "at_300_k_w_per_m_k": 0.852, "along_x_y_and_z_at_300_k_w_per_m_k": [0.794, 0.831, 0.931], "by_temperature_w_per_m_k": {"100 K": 0.395, "150 K": 0.567, "200 K": 0.693, "250 K": 0.785, "300 K": 0.852, "400 K": 0.939, "500 K": 0.99, "600 K": 1.02}}, "dielectric_response": {"method": "Perturbation theory in r²SCAN+rVV10 by our DFT code, on a shifted 2×2×2 mesh, with the ions' part from the harmonic modes at Γ. One soft mode can dominate that part in a cell.", "known_error": "These weren't themselves checked against measurements. In 356 oxide cells both constants were a median 2% above those of a method in VASP, whose static constant erred by about 25% against measured oxides. That one was 1.6 to 1.8 times too high for five of nine films with much La or Zr, and only 0.4 to 0.6 of the four highest measured constants, those of Nb₂O₅, SrTa₂O₆, LaLuO₃ and a bismuth borate.", "electronic_dielectric_constant": 3.14, "static_dielectric_constant": 11.4, "mean_born_charges_e": {"Al": 2.63, "La": 3.87, "O": -2.0}}, "run_times": ["r²SCAN+rVV10 relaxation, perturbation theory with a field and Allen–Feldman sums in our DFT code (100 atoms): 474 s on 16 vCPUs (AMD EPYC)."]}